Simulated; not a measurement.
{"molecule": "MoCl3(OEt)", "what": "How trichloro(ethoxo)molybdenum ionises, takes up an electron and breaks into ions, in the gas", "formula": "C2H5Cl3MoO", "ligands": {"OEt": "ethoxo"}, "about": "Each species is calculated as one molecule in vacuum, in its lowest form found. Molecules are chosen to fill series, and some have never been made.", "series": ["The ions of MCl3(OEt), in the gas", "The ions of MoCl3X, in the gas", "The ions of MoClₙ(OEt), in the gas", "Ions by the loss of Cl from MCl3(OEt), in the gas", "Ions by the loss of Cl from MoCl3X, in the gas", "Ions by the loss of Cl from MoClₙ(OEt), in the gas", "Ions by the loss of OEt from MCl3(OEt), in the gas", "Ions by the loss of X from MoCl3X, in the gas", "Ions by the loss of OEt from MoClₙ(OEt), in the gas"], "method": {"program": "PySCF 2.15.1, with density fitting. Our own code converges most of its orbitals, by direct minimisation, moves the atoms, and does some of its sums in a faster order.", "structures": "Relaxed in ωB97X-D3(BJ) and def2-TZVP (def2-SVP on C and H past 12 atoms), with core potentials beyond Kr, and with diffuse s and p functions for an anion. Differences of its forces gave the harmonic vibrations. Hirshfeld's charges and spins rest on spherical, spin-restricted Hartree–Fock atoms in their ground configurations, with fractional fillings.", "search": "A neutral's shapes, conformers and spins were searched with the learned potential OrbMol-v2, and then with DFT. Each ion was relaxed in its likely spins, first in def2-SVP, from the neutral's structure, from forms that the potential proposed and, with up to 8 atoms, from stretched and bent ones. It's the lowest form that any start reached, even if its bonds changed. Other isomers weren't searched for, and may lie lower.", "energies": "Differences of single points on those structures, with all electrons and scalar relativity (X2C), in x2c-TZVPPall with diffuse s, p and d functions (on H, x2c-TZVPall with a diffuse s). Each electronic state is the lowest found in ωB97X-D3(BJ), and the other methods start from it. Open shells are unrestricted, and so is a singlet where that was found to lower it. The main method is ωB97M-V, whose VV10 term is added after convergence, and B2GP-PLYP is a double hybrid. Each species has the spin that is lowest in ωB97M-V, unless all three other functionals put another lower. PBE0, and r²SCAN more so, tend to spread a hole or an extra electron too widely, which makes such ions too stable. An anion counts only if it holds its electron, in ωB97M-V and at its own structure, since the energy of one that doesn't depends on the basis.", "CCSD(T)": "On BHandHLYP's determinant of the same state, in x2c-QZVPPall with diffuse s to f functions (on H, x2c-TZVPPall with diffuse s and p). The empty orbitals are cut to the natural ones with fillings over about 10⁻⁴, and MP2 adds the rest. The valence is correlated, with the outer core of groups 1 to 12 and the filled d shell of groups 13 and 14. It isn't extrapolated to a complete basis.", "shared_terms": "Every method's value includes the same spin–orbit shift, from two-component X2C with Boettger's screening, in a split-valence basis, with 30% exact and 70% non-collinear Slater exchange, whose spin part is scaled where a transition metal's spin would otherwise change. In tests that scaling itself lowered a state by up to 0.14 eV (2% of an ionisation energy), and which states had it isn't recorded. The shift can also miss much of a degenerate level's lowering, which matters most in small radicals of heavy metals. Adiabatic values and thresholds are for 0 K, with the same unscaled zero-point energies. Vertical ones have none. An affinity is positive where the anion lies below the neutral.", "neutrals_whose_search_was_refined_in_PBE0-D3(BJ)_in_dft": ["MoCl3", "OEt"]}, "checks_against_measurements": ["On 24 measured vertical ionisation energies of transition metals' compounds (d⁰ and d¹⁰ halides and oxides, metallocenes and two carbonyls), ωB97M-V is off by a mean of 0.22 eV (2.3%), which passes the limit of 5% that was set beforehand, as do its trends. It had no case like this one, so this counts as unchecked.", "On 23 measured adiabatic ionisation energies of transition metals' compounds (small oxides, carbonyls, Cp compounds and three monofluorides), ωB97M-V is off by a mean of 0.22 eV (2.9%), which passes the limit of 5% that was set beforehand, as do its trends. It had no case like this one, so this counts as unchecked.", "On 36 measured adiabatic electron affinities of transition metals' compounds (mostly oxides and carbonyls, with only two halides), ωB97M-V is off by a mean of 0.20 eV (9.8%), which passes the limit of 12% that was set beforehand, as do its trends. It had no case like this one, so this counts as unchecked.", "On 14 measured vertical detachment energies (two thirds of them of metal halides' closed-shell anions), ωB97M-V is off by a mean of 0.13 eV (2.7%), but that is too few to judge. It gave no value for 1 more. Its mean signed error is -2.0%, and its largest is 0.22 eV. Its differences between related molecules are 17% off, and 5 of the 5 that are clearly not zero have the right sign. The other methods' mean errors are PBE0-D3(BJ) 11.1% on 14, r²SCAN-D4 15.0% on 14, B2GP-PLYP-D3(BJ) 5.4% on 14, CCSD(T) 1.2% on 14.", "On 16 measured thresholds of dissociative ionisation (of halomethanes, three hydrides and three carbonyls), ωB97M-V is off by a mean of 0.25 eV (2.1%), which passes the limit of 3% that was set beforehand, as do its trends. It had no case like this one, so this counts as unchecked.", "Vertical affinities and the other thresholds have no check of their own."], "check_of_the_search": "120 of these molecules, of up to 25 atoms, were drawn at random and calculated again from other starts, with twice the search. Of 63 main-group ones, 59 kept their ionisation energies and adiabatic affinity within 0.05 eV (about 0.5% of an ionisation energy), and in 1 a value changed by over 0.2 eV or only one search found the ion. Of 57 with a transition metal, 54 kept their ionisation energies and adiabatic affinity within 0.05 eV (about 0.5% of an ionisation energy), and in none a value changed by over 0.2 eV or only one search found the ion.", "check_in_a_second_code": "Psi4 1.11 repeated ωB97M-V's single points for 56 small molecules drawn at random, from its own first guess and with no search for the electronic state. Of 99 adiabatic ionisation energies and affinities, 88 agree within 0.02 eV (about 0.2% of an ionisation energy, or 1% of an affinity), and 9 differ by over 0.1 eV. In 8 of those Psi4's total energies are the higher, as they would be if it stopped in a higher state. The median difference is 0.3 meV. ", "doubts": ["Some of these results are doubtful; see the notes after them."], "ionisation": {"vertical_ionisation_energy": {"eV": {"ωB97M-V": 8.48, "PBE0-D3(BJ)": 8.28, "r²SCAN-D4": 7.99, "B2GP-PLYP-D3(BJ)": 8.01, "CCSD(T)": 8.2}, "agreement": "They agree on its sign, and span 0.49 eV (6% of ωB97M-V's).", "of_which_eV": {"spin–orbit": 0.0}}, "adiabatic_ionisation_energy": {"eV": {"ωB97M-V": 8.08, "PBE0-D3(BJ)": 7.92, "r²SCAN-D4": 7.73, "B2GP-PLYP-D3(BJ)": 7.71, "CCSD(T)": 7.9}, "agreement": "They agree on its sign, and span 0.37 eV (5% of ωB97M-V's).", "of_which_eV": {"zero-point": 0.01, "spin–orbit": 0.0}}, "the_ion's_relaxation_from_the_neutral's_structure_in_ωB97M-V_eV": -0.41, "the_orbital_that_is_emptied_in_ωB97M-V": {"percent_on": {"Mo 4d": 60, "Cl 3p": 30, "O 2p": 6}, "rms_radius_Å": 1.7, "without_that_electron_it_is_a": "doublet"}}, "attachment": {"vertical_electron_affinity": {"eV": {"ωB97M-V": 1.47, "PBE0-D3(BJ)": 1.34, "r²SCAN-D4": 1.14, "B2GP-PLYP-D3(BJ)": 1.25, "CCSD(T)": 1.38}, "agreement": "They agree on its sign, and span 0.33 eV (22% of ωB97M-V's).", "of_which_eV": {"spin–orbit": 0.01}}, "adiabatic_electron_affinity": {"eV": {"ωB97M-V": 2.49, "PBE0-D3(BJ)": 2.28, "r²SCAN-D4": 2.14, "B2GP-PLYP-D3(BJ)": 2.24, "CCSD(T)": 2.41}, "agreement": "They agree on its sign, and span 0.35 eV (14% of ωB97M-V's).", "of_which_eV": {"zero-point": 0.03, "spin–orbit": 0.0}}, "anion's_vertical_detachment_energy": {"eV": {"ωB97M-V": 3.34, "PBE0-D3(BJ)": 3.15, "r²SCAN-D4": 2.9, "B2GP-PLYP-D3(BJ)": 3.06, "CCSD(T)": 3.19}, "agreement": "They agree on its sign, and span 0.44 eV (13% of ωB97M-V's).", "of_which_eV": {"spin–orbit": -0.01}}, "the_ion's_relaxation_from_the_neutral's_structure_in_ωB97M-V_eV": -1.0, "the_extra_electron's_orbital_in_the_relaxed_anion_in_ωB97M-V": {"percent_on": {"Mo 4d": 68, "Cl 3p": 21, "O 2p": 5, "beyond the free atoms' filled and partly filled shells": 5}, "rms_radius_Å": 1.6, "without_that_electron_it_is_a": "triplet"}}, "breaking": {"a_threshold_is": "The least energy that an electron has to bring, for two parts at rest in their lowest forms. An ion can appear later than that, since no barrier or rate of breaking is calculated, and attachment happens only at the molecule's resonances, which aren't calculated either. A negative threshold means that the step gives out energy. To break a bond into neutrals or an ion pair, an electron usually has to excite the molecule first, which can take several eV more than the energy given. Only the breaks that are listed were calculated, and another, such as one within a ligand or the loss of H2 or HX, may need less.", "breaks": [{"parts": [{"species": "MoCl2(OEt)", "name": "dichloro(ethoxo)molybdenum", "spins": {"MoCl2(OEt)": "quartet", "MoCl2(OEt)⁺": "triplet", "MoCl2(OEt)⁻": "quintet"}, "in_ωB97M-V_eV": {"adiabatic ionisation energy": 7.96, "adiabatic electron affinity": 1.72}}, {"species": "Cl", "name": "chlorine atom", "spins": {"Cl": "doublet", "Cl⁺": "triplet", "Cl⁻": "singlet"}, "in_ωB97M-V_eV": {"adiabatic ionisation energy": 12.99, "adiabatic electron affinity": 3.59}}], "thresholds": [{"bond dissociation energy at 0 K": "MoCl3(OEt) → MoCl2(OEt) + Cl", "eV": {"ωB97M-V": 3.32, "PBE0-D3(BJ)": 3.4, "r²SCAN-D4": 3.61, "B2GP-PLYP-D3(BJ)": 3.47, "CCSD(T)": 3.34}, "agreement": "They agree on its sign, and span 0.29 eV (9% of ωB97M-V's).", "of_which_eV": {"zero-point": -0.04, "spin–orbit": -0.04}}, {"dissociative ionisation": "e⁻ + MoCl3(OEt) → MoCl2(OEt)⁺ + Cl + 2 e⁻", "eV": {"ωB97M-V": 11.28, "PBE0-D3(BJ)": 11.26, "r²SCAN-D4": 11.29, "B2GP-PLYP-D3(BJ)": 11.17, "CCSD(T)": 11.17}, "agreement": "They agree on its sign, and span 0.12 eV (1% of ωB97M-V's).", "of_which_eV": {"zero-point": -0.04, "spin–orbit": -0.04}, "dissociation_energy_of_MoCl3(OEt)⁺_into_these_in_ωB97M-V_eV": 3.19}, {"dissociative ionisation": "e⁻ + MoCl3(OEt) → MoCl2(OEt) + Cl⁺ + 2 e⁻", "eV": {"ωB97M-V": 16.3, "PBE0-D3(BJ)": 16.38, "r²SCAN-D4": 16.64, "B2GP-PLYP-D3(BJ)": 16.35, "CCSD(T)": 16.24}, "agreement": "They agree on its sign, and span 0.40 eV (2% of ωB97M-V's).", "of_which_eV": {"zero-point": -0.04, "spin–orbit": -0.01}, "dissociation_energy_of_MoCl3(OEt)⁺_into_these_in_ωB97M-V_eV": 8.22}, {"dissociative attachment": "e⁻ + MoCl3(OEt) → MoCl2(OEt)⁻ + Cl", "eV": {"ωB97M-V": 1.6, "PBE0-D3(BJ)": 1.78, "r²SCAN-D4": 2.04, "B2GP-PLYP-D3(BJ)": 1.87, "CCSD(T)": 1.64}, "agreement": "They agree on its sign, and span 0.44 eV (27% of ωB97M-V's).", "of_which_eV": {"zero-point": -0.08, "spin–orbit": -0.04}, "dissociation_energy_of_MoCl3(OEt)⁻_into_these_in_ωB97M-V_eV": 4.09}, {"dissociative attachment": "e⁻ + MoCl3(OEt) → MoCl2(OEt) + Cl⁻", "eV": {"ωB97M-V": -0.27, "PBE0-D3(BJ)": -0.12, "r²SCAN-D4": 0.04, "B2GP-PLYP-D3(BJ)": -0.04, "CCSD(T)": -0.18}, "agreement": "They leave its sign open, as one is within 0.05 eV of zero, and span 0.31 eV (115% of ωB97M-V's).", "of_which_eV": {"zero-point": -0.04, "spin–orbit": 0.0}, "dissociation_energy_of_MoCl3(OEt)⁻_into_these_in_ωB97M-V_eV": 2.22}, {"ion pair": "e⁻ + MoCl3(OEt) → MoCl2(OEt)⁺ + Cl⁻ + e⁻", "eV": {"ωB97M-V": 7.69, "PBE0-D3(BJ)": 7.74, "r²SCAN-D4": 7.72, "B2GP-PLYP-D3(BJ)": 7.67, "CCSD(T)": 7.65}, "agreement": "They agree on its sign, and span 0.09 eV (1% of ωB97M-V's).", "of_which_eV": {"zero-point": -0.04, "spin–orbit": 0.0}}]}, {"parts": [{"species": "MoCl3", "name": "molybdenum trichloride", "spins": {"MoCl3": "quartet", "MoCl3⁺": "triplet", "MoCl3⁻": "quintet"}, "in_ωB97M-V_eV": {"adiabatic ionisation energy": 9.11, "adiabatic electron affinity": 2.52}}, {"species": "OEt", "name": "ethoxyl radical", "spins": {"OEt": "doublet", "OEt⁺": "singlet", "OEt⁻": "singlet"}, "in_ωB97M-V_eV": {"adiabatic ionisation energy, to OEt⁺ (rearranged)": 6.28, "adiabatic electron affinity": 1.55}, "notes": ["OEt⁺ has 1 stretched or broken C–H bond (1.89 Å) and 1 new O–H contact at a bonding distance (0.98 Å).", "In the search's def2-SVP, the lowest form with the neutral's bonds is a triplet 3.9 eV higher, which may not be a minimum."]}], "thresholds": [{"bond dissociation energy at 0 K": "MoCl3(OEt) → MoCl3 + OEt", "eV": {"ωB97M-V": 3.19, "PBE0-D3(BJ)": 3.19, "r²SCAN-D4": 3.35, "B2GP-PLYP-D3(BJ)": 3.48, "CCSD(T)": 3.39}, "agreement": "They agree on its sign, and span 0.29 eV (9% of ωB97M-V's).", "of_which_eV": {"zero-point": -0.18, "spin–orbit": 0.0}}, {"dissociative ionisation": "e⁻ + MoCl3(OEt) → MoCl3⁺ + OEt + 2 e⁻", "eV": {"ωB97M-V": 12.3, "PBE0-D3(BJ)": 12.16, "r²SCAN-D4": 12.12, "B2GP-PLYP-D3(BJ)": 12.34, "CCSD(T)": 12.37}, "agreement": "They agree on its sign, and span 0.25 eV (2% of ωB97M-V's).", "of_which_eV": {"zero-point": -0.17, "spin–orbit": -0.01}, "dissociation_energy_of_MoCl3(OEt)⁺_into_these_in_ωB97M-V_eV": 4.22}, {"dissociative ionisation": "e⁻ + MoCl3(OEt) → MoCl3 + OEt⁺ (rearranged) + 2 e⁻", "eV": {"ωB97M-V": 9.47, "PBE0-D3(BJ)": 9.59, "r²SCAN-D4": 9.79, "B2GP-PLYP-D3(BJ)": 9.77, "CCSD(T)": 9.7}, "agreement": "They agree on its sign, and span 0.32 eV (3% of ωB97M-V's).", "of_which_eV": {"zero-point": -0.06, "spin–orbit": 0.0}, "dissociation_energy_of_MoCl3(OEt)⁺_into_these_in_ωB97M-V_eV": 1.39}, {"dissociative attachment": "e⁻ + MoCl3(OEt) → MoCl3⁻ + OEt", "eV": {"ωB97M-V": 0.68, "PBE0-D3(BJ)": 0.79, "r²SCAN-D4": 1.04, "B2GP-PLYP-D3(BJ)": 1.09, "CCSD(T)": 0.9}, "agreement": "They agree on its sign, and span 0.41 eV (60% of ωB97M-V's).", "of_which_eV": {"zero-point": -0.2, "spin–orbit": 0.0}, "dissociation_energy_of_MoCl3(OEt)⁻_into_these_in_ωB97M-V_eV": 3.17}, {"dissociative attachment": "e⁻ + MoCl3(OEt) → MoCl3 + OEt⁻", "eV": {"ωB97M-V": 1.65, "PBE0-D3(BJ)": 1.73, "r²SCAN-D4": 1.85, "B2GP-PLYP-D3(BJ)": 1.88, "CCSD(T)": 1.73}, "agreement": "They agree on its sign, and span 0.23 eV (14% of ωB97M-V's).", "of_which_eV": {"zero-point": -0.17, "spin–orbit": 0.0}, "dissociation_energy_of_MoCl3(OEt)⁻_into_these_in_ωB97M-V_eV": 4.14}, {"ion pair": "e⁻ + MoCl3(OEt) → MoCl3⁻ + OEt⁺ (rearranged) + e⁻", "eV": {"ωB97M-V": 6.95, "PBE0-D3(BJ)": 7.2, "r²SCAN-D4": 7.48, "B2GP-PLYP-D3(BJ)": 7.38, "CCSD(T)": 7.22}, "agreement": "They agree on its sign, and span 0.53 eV (8% of ωB97M-V's).", "of_which_eV": {"zero-point": -0.09, "spin–orbit": 0.0}}]}], "notes": ["In ωB97M-V the lowest dissociative ionisation here is e⁻ + MoCl3(OEt) → MoCl3 + OEt⁺ (rearranged) + 2 e⁻, at 9.47 eV. It's the lowest in the other methods too.", "Of the thresholds given, the lowest whose ion keeps its own bonds is e⁻ + MoCl3(OEt) → MoCl2(OEt)⁺ + Cl + 2 e⁻, at 11.28 eV.", "In ωB97M-V the lowest dissociative attachment here is e⁻ + MoCl3(OEt) → MoCl2(OEt) + Cl⁻, at -0.27 eV. It's the lowest in the other methods too."]}, "structures": [{"species": "MoCl3(OEt)", "spin": "triplet", "⟨S²⟩_in_ωB97M-V": 2.01, "spins_relaxed": ["singlet", "triplet"], "electronic_energies_of_other_low_spins_over_this_one_eV": {"singlet": {"ωB97M-V": 0.32, "PBE0-D3(BJ)": 0.35, "r²SCAN-D4": 0.39, "B2GP-PLYP-D3(BJ)": 0.35, "note": "This is a mixture of spins (⟨S²⟩ is 1.00 in ωB97M-V), so the pure singlet's gap may differ much. It's probably about twice as large."}}, "starts_relaxed": {"by the learned potential": 50, "by DFT": 6}, "in_ωB97X-D3(BJ)": {"parts": [{"part": "Mo", "count": 1, "Hirshfeld_charge_e": 0.67, "Hirshfeld_spin": 1.54}, {"part": "Cl", "count": 1, "distances_Å": {"Mo–Cl": 2.242}, "Hirshfeld_charge_e": -0.19, "Hirshfeld_spin": 0.13}, {"part": "Cl", "count": 2, "distances_Å": {"Mo–Cl": 2.253}, "Hirshfeld_charge_e": -0.2, "Hirshfeld_spin": 0.11}, {"part": "OEt", "count": 1, "distances_Å": {"Mo–O": 1.83}, "Hirshfeld_charge_e": -0.08, "Hirshfeld_spin": 0.1}], "angles_degrees": {"Cl–Mo–Cl": [104, 105, 110], "Cl–Mo–O": [107, 113, 116]}, "zero_point_energy_eV": 2.034, "atoms_Å": "Mo 0.000 0.000 0.000; Cl -0.145 -0.453 2.191; Cl -2.093 -0.239 -0.798; Cl 0.609 2.167 -0.079; C 0.876 -0.400 -2.992; C 1.800 -1.107 -2.016; O 1.261 -1.134 -0.687; H 1.319 -0.401 -3.990; H 0.725 0.648 -2.707; H -0.094 -0.898 -3.045; H 2.772 -0.610 -1.960; H 1.956 -2.148 -2.306"}}, {"species": "MoCl3(OEt)⁺", "spin": "doublet", "⟨S²⟩_in_ωB97M-V": 0.75, "spins_relaxed": ["doublet", "quartet"], "starts_relaxed": {"by the learned potential": 28, "by DFT": 4}, "in_ωB97X-D3(BJ)": {"parts": [{"part": "Mo", "count": 1, "Hirshfeld_charge_e": 0.85, "Hirshfeld_spin": 0.73}, {"part": "Cl", "count": 1, "distances_Å": {"Mo–Cl": 2.17}, "Hirshfeld_charge_e": 0.02, "Hirshfeld_spin": 0.03}, {"part": "Cl", "count": 2, "distances_Å": {"Mo–Cl": 2.182}, "Hirshfeld_charge_e": -0.01, "Hirshfeld_spin": 0.1}, {"part": "OEt", "count": 1, "distances_Å": {"Mo–O": 1.749}, "Hirshfeld_charge_e": 0.16, "Hirshfeld_spin": 0.03}], "angles_degrees": {"Cl–Mo–Cl": [103, 110], "Cl–Mo–O": [104, 111, 117]}, "zero_point_energy_eV": 2.044, "atoms_Å": "Mo 0.000 0.000 0.000; Cl -0.609 -0.190 2.074; Cl -1.755 -0.119 -1.290; Cl 0.770 2.007 -0.376; C 1.331 -1.115 -3.020; C 2.085 -1.399 -1.748; O 1.272 -1.063 -0.559; H 1.966 -1.397 -3.863; H 1.096 -0.053 -3.120; H 0.414 -1.704 -3.079; H 2.986 -0.795 -1.629; H 2.323 -2.454 -1.609"}}, {"species": "MoCl3(OEt)⁻", "spin": "quartet", "⟨S²⟩_in_ωB97M-V": 3.76, "spins_relaxed": ["doublet", "quartet"], "electronic_energies_of_other_low_spins_over_this_one_eV": {"doublet": {"ωB97M-V": 0.5, "PBE0-D3(BJ)": 0.53, "r²SCAN-D4": 0.51, "B2GP-PLYP-D3(BJ)": 0.54, "note": "This is a mixture of spins (⟨S²⟩ is 1.39 in ωB97M-V), so the pure doublet's gap may differ much."}}, "starts_relaxed": {"by the learned potential": 48, "by DFT": 6}, "in_ωB97X-D3(BJ)": {"parts": [{"part": "Mo", "count": 1, "Hirshfeld_charge_e": 0.49, "Hirshfeld_spin": 2.5}, {"part": "Cl", "count": 1, "distances_Å": {"Mo–Cl": 2.396}, "Hirshfeld_charge_e": -0.42, "Hirshfeld_spin": 0.13}, {"part": "Cl", "count": 1, "distances_Å": {"Mo–Cl": 2.328}, "Hirshfeld_charge_e": -0.35, "Hirshfeld_spin": 0.11}, {"part": "Cl", "count": 1, "distances_Å": {"Mo–Cl": 2.406}, "Hirshfeld_charge_e": -0.39, "Hirshfeld_spin": 0.13}, {"part": "OEt", "count": 1, "distances_Å": {"Mo–O": 1.898}, "Hirshfeld_charge_e": -0.33, "Hirshfeld_spin": 0.12}], "angles_degrees": {"Cl–Mo–Cl": [97, 99, 148], "Cl–Mo–O": [96, 99, 124]}, "zero_point_energy_eV": 2.005, "atoms_Å": "Mo 0.000 0.000 0.000; Cl -0.559 -1.405 1.858; Cl -2.153 0.580 -0.668; Cl 1.101 1.990 -0.784; C 0.754 -0.742 -3.299; C 1.758 -0.968 -2.179; O 1.114 -1.210 -0.948; H 1.269 -0.607 -4.257; H 0.160 0.153 -3.096; H 0.076 -1.596 -3.379; H 2.419 -0.098 -2.094; H 2.376 -1.849 -2.400"}}], "notes_on_the_results": {"doubts": ["CCSD(T) is unsure, since its triples move it by 0.62 eV for e⁻ + MoCl3(OEt) → MoCl3⁻ + OEt.", "OEt keeps 1 imaginary mode, of up to 64i cm⁻¹, which pushing the atoms that way didn't remove."]}, "run_times": ["search over shapes, conformers and spins, with the learned potential OrbMol-v2, 2 runs (11 to 12 atoms): 52 to 62 s each on 4 vCPUs (AMD EPYC).", "ωB97X-D3(BJ) relaxations of a neutral species, with its vibrations, and its single points in four functionals and with spin–orbit coupling, and its ions at that structure, its Hartree–Fock orbitals and its dipole in small fields, in PySCF, 2 runs (11 to 12 atoms): 2,175 to 4,245 s each on 8 vCPUs (AMD EPYC).", "CCSD(T) in a quadruple-zeta basis, in PySCF, 12 runs (11 to 12 atoms): 2,280 to 11,868 s each on 32 vCPUs (AMD EPYC, Intel Xeon).", "search over the ions' shapes, conformers and spins, with the learned potential OrbMol-v2, 4 runs (4 to 12 atoms): 19 to 71 s each on 4 vCPUs (AMD EPYC, Intel Xeon).", "ωB97X-D3(BJ) relaxations of a cation, with its vibrations, and its single points in four functionals and with spin–orbit coupling, in PySCF, 2 runs (11 to 12 atoms): 1,468 to 1,882 s each on 8 vCPUs (AMD EPYC).", "ωB97X-D3(BJ) relaxations of an anion, with its vibrations, and its single points in four functionals and with spin–orbit coupling, in PySCF, 2 runs (11 to 12 atoms): 1,838 to 5,252 s each on 8 vCPUs (Intel Xeon).", "ωB97X-D3(BJ) relaxations of a neutral species, with its vibrations, and its single points in four functionals and with spin–orbit coupling, and its ions at that structure, its Hartree–Fock orbitals and its dipole in small fields, in PySCF, 3 runs (1 to 8 atoms): 20 to 894 s each on 4 vCPUs (AMD EPYC).", "CCSD(T) in a quadruple-zeta basis, in PySCF, 6 runs (1 to 8 atoms): 6 to 244 s each on 4 vCPUs (AMD EPYC).", "ωB97X-D3(BJ) relaxations of a cation, with its vibrations, and its single points in four functionals and with spin–orbit coupling, in PySCF, 3 runs (1 to 8 atoms): 14 to 843 s each on 4 vCPUs (AMD EPYC).", "ωB97X-D3(BJ) relaxations of an anion, with its vibrations, and its single points in four functionals and with spin–orbit coupling, in PySCF, 3 runs (1 to 8 atoms): 13 to 785 s each on 4 vCPUs (AMD EPYC).", "CCSD(T) in a quadruple-zeta basis, in PySCF, 6 runs (4 atoms): 510 to 1,025 s each on 16 vCPUs (AMD EPYC, Intel Xeon)."]}